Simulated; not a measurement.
{"formula": "LiH", "space_group": "Fm-3m", "property": "the gap and the moments in a hybrid functional", "method": {"name": "a hybrid functional, starting from the crystal as relaxed in r²SCAN", "program": "dft", "settings": {"hybrid": "r2SCAN0"}, "run_in": "r²SCAN0", "as_run": ["The DFT code calculated the crystal as relaxed in r²SCAN, with no atom moved, in r²SCAN0, which has 25% exact exchange at every range, with the rest of exchange and correlation from r²SCAN."], "in_general": "Bands and any moments are made self-consistent in the hybrid from the ground state's magnetic order, with atoms held and without spin–orbit coupling. The less a crystal screens, the more exact exchange it needs. In our tests against 125 nonmagnetic solids' measured gaps, HSE06 was mostly nearer where PBE0 gave under 5 eV, which averaged 0.5 too wide. PBE0 was nearer above. Beyond 6.5 eV both fell short. The DFT code gives the levels and the moments, and our own scripts find the band edges among them."}, "notes": ["The DFT code calculated the crystal as relaxed in r²SCAN, with no atom moved, in r²SCAN0, which has 25% exact exchange at every range, with the rest of exchange and correlation from r²SCAN."], "structure": {"cell": {"a": 4.006}, "sites": [["Li", "4a", 0, 0, 0], ["H", "4b", 0.5, 0.5, 0.5]], "relaxed_in": "r²SCAN", "starting_structure": "a measured one, of the deuterated compound, from the Crystallography Open Database"}, "values": {"band_gap_by_r²SCAN0_in_eV": 5.09}, "notes_on_the_results": {"notes": ["Band gap (r²SCAN0): 5.09 eV, direct, at X. r²SCAN's own gap is 3.63 eV, and direct."]}, "run_times": {"this_calculation": ["r²SCAN0 single point with band energies (2 atoms, 7×7×7 k-mesh, bands at 2 k-points): 5 s on 16 vCPUs (AMD EPYC)."]}}